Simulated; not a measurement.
{"formula": "IrSn2", "space_group": "Fm-3m", "property": "electron–phonon coupling and superconductivity", "method": {"name": "Harmonic phonons and their coupling to the electrons by linear response in r²SCAN, without spin–orbit coupling, and then the isotropic Eliashberg equations, with an assumed μ* of 0.13, the conventional value (arXiv:cond-mat/9604124), which we take at the phonons' root mean square energy", "program": "dft", "known_error": "In our tests on 39 superconductors it gave 0.3 to 5.5 times the measured transition temperature, and typically 1.3 times, on 20 its λ was typically 1.5 times the value inferred from experiment, and a few metals that hardly superconduct, or don't, got transitions of up to 12 K."}, "notes": ["The mesh of phonons stands for a supercell 14 Å wide. The electrons' smearing of 0.4 eV, with which the phonons were calculated, can hide a weak charge-density wave. For the sums over the Fermi surface, the phonons and their coupling were interpolated onto a much denser mesh.", "Spin–orbit coupling is left out, which may matter with Ir.", "Our own script gets the gap at 0 K, which is Δ and not 2Δ, from the isotropic transition by Mitrović's fit, the coherence length from that gap, and the penetration depth from λ and the plasma energy, as means over directions for a crystal without defects."], "caution": "Some of these results are doubtful; see the notes after them.", "values": {"electron_phonon_coupling_lambda": 0.48, "lambda_by_the_element_that_moves": {"Ir": 0.19, "Sn": 0.28}, "three_lowest_branches_share_of_lambda_percent": 50, "most_strongly_coupled_share_of_the_zone_that_gives_half_of_lambda_percent": 37, "superconducting_temperature_K": 0.64, "superconducting_temperature_at_other_mu_star_K": {"0.10": 1.2, "0.16": 0.3}, "superconducting_temperature_anisotropic_K": 0.67, "superconducting_temperature_by_mcmillans_formula_K": 0.75, "superconducting_temperature_by_allen_and_dynes_formula_K": 0.76, "superconducting_gap_meV": 0.097, "london_penetration_depth_nm": 40, "coherence_length_nm": 1200, "sommerfeld_coefficient_with_phonon_enhancement_mJ_per_K2_per_mol_of_formula_units": 4.2, "states_of_both_spins_at_fermi_level_per_eV_per_atom": 0.41, "plasma_energy_eV": 6.0, "root_mean_square_fermi_speed_1e6_m_per_s": 0.85, "coupling_weighted_logarithmic_mean_phonon_energy_meV": 11, "coupling_weighted_root_mean_square_phonon_energy_meV": 14, "lambda_times_mean_square_phonon_energy_meV2": 92, "phonon_energy_below_which_half_of_lambda_lies_meV": 13, "highest_phonon_energy_meV": 22}, "measured": ["Measured: superconducting temperature 0.78 K."], "structure": {"cell": {"a": 6.367}, "sites": [["Ir", "4a", 0, 0, 0], ["Sn", "8c", 0.25, 0.25, 0.25]], "relaxed_in": "r²SCAN", "starting_structure": "a measured one from the Crystallography Open Database"}, "ground_state": {"method": "r²SCAN", "program": "dft", "energy_above_hull_meV_per_atom": 0, "magnetic_order": "none"}, "notes_on_the_results": {"notes": ["The anisotropic transition temperature is from equations that let the gap vary over the Fermi surface, and follow the density of states away from the Fermi level. At a quarter of that temperature, the middle 90% of the states at the Fermi level have gaps of 0.089 to 0.119 meV, a spread of 30% of their mean. With a transition under 1 K, that spread is unsure, and isn't among the values.", "With an eighth of the points on the mesh for the Fermi surface, λ comes out within 1%, and the transition within 0.1 K. The full mesh's density of states is within 3% of the converged one. The phonons' own mesh wasn't refined. The phonons were calculated directly at none of the wavevectors that would double the primitive cell, so an instability there could be missed.", "The remaining notes are on the crystal's structure and ground state.", "Learned potentials relaxed some other structures of this formula and put them higher, and DFT didn't calculate them, so one may still be lower."]}, "run_times": {"this_property": ["r²SCAN single point (3 atoms, 5×5×5 k-mesh): 3 s on 4 vCPUs (AMD EPYC).", "r²SCAN relaxation, 2 runs (3 atoms, 4 steps): 5 s (8×8×8 k-mesh) and 9 s (15×15×15 k-mesh) on 4 vCPUs (AMD EPYC).", "r²SCAN DFPT electron–phonon coupling with its ground state, Boltzmann resistivity and Eliashberg equations (3 atoms, 9×9×9 k-mesh, 3×3×3 q-mesh, 26×26×26 fine k- and q-mesh): 4.6 min on 16 vCPUs (AMD EPYC).", "Together these used 75 vCPU-minutes."]}}